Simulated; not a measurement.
{"formula": "Rb4CdV5O15Cl", "space_group": "P4", "property": "surface energy and band edges", "of": {"face": "(1 0 1)", "terminations": ["O, with O at 0.71 Å, 2 O (out of RbO2) at 1.08 Å, V at 1.38 Å and V at 2.06 Å beneath it as cut", "O, with Rb (out of RbO2) at 0.52 Å, O at 0.99 Å, RbV at 1.31 Å, O at 1.48 Å and Cd at 1.81 Å beneath it as cut"]}, "method": {"name": "r²SCAN on a slab", "program": "dft"}, "notes": ["The cut isn't flat, but goes round some atoms.", "The slab's two sides differ, so its energy and stress are their means, and any pair of numbers is in the order of the terminations.", "The slab is bare and stoichiometric. A learned potential (PET-OMat) chose its cut.", "The remaining notes are on the crystal's structure and ground state.", "In our tests on thirteen oxides of pentavalent V, the gap in r²SCAN was from 13% narrower than the measured one to 30% wider, and more often wider."], "caution": "Some of these results are doubtful; see the notes after them.", "structure": {"cell": {"a": 9.14, "c": 5.579}, "sites": [["Rb", "4d", 0.164, 0.325, 0], ["Cd", "1a", 0, 0, 0.5659], ["V", "1b", 0.5, 0.5, 0.5464], ["V", "4d", 0.1426, 0.6175, 0.5212], ["O", "1b", 0.5, 0.5, 0.2626], ["O", "2c", 0, 0.5, 0.6338], ["O", "4d", 0.1135, 0.7865, 0.624], ["O", "4d", 0.1415, 0.6155, 0.2285], ["O", "4d", 0.3097, 0.5529, 0.6354], ["Cl", "1a", 0, 0, 0.1016]], "relaxed_in": "r²SCAN", "starting_structure": "a measured one from the Crystallography Open Database", "slab": {"atoms": 130, "thickness_A": 23.8, "surface_cell": {"a": 9.14, "b": 10.71, "gamma": 90.0}}}, "values": {"mean_surface_energy_J_per_m2": null, "ionisation_energy_eV": null, "electron_affinity_eV": null}, "ground_state": {"method": "r²SCAN", "program": "dft", "energy_above_hull_meV_per_atom": 0, "magnetic_order": "none"}, "notes_on_the_results": {"notes": ["Those differ slightly, which adds to the error of any difference between the runs, and can by itself fail a check.", "As cut, the slab has an electric field inside, from a polar cut or from charge that passes between its sides, and it wasn't relaxed. Another termination of this face needn't have one. Such a field tilts a slab's levels, and makes its energy depend on its thickness. So its figures are unreliable, and none is given as a value.", "The cut breaks 18.4 Rb–O (2.89 to 3.76 Å), 2.0 Rb–Cl (3.37 Å), 1.0 Cd–Cl (2.99 Å), 1.0 Cd–O (2.23 Å) and 1.0 V–O (1.87 Å) bonds per nm², for the two new faces together."], "on_the_method": {"known_error": "None applies, since it gives no value."}}, "run_times": {"this_property": ["The learned potential PET-OMat, first guess at the structure, which DFT may not use (26 atoms): 13 s on 4 vCPUs (AMD EPYC).", "The learned potential PET-OMat, screening and relaxations of candidate slabs, 6 runs (at most 128 atoms): from 2.4 min (1 face) to 13 min (12 faces) on 16 vCPUs, summing to 33 min.", "r²SCAN single point, 2 runs (78 atoms, cell with vacuum): 10 min (9 k-points) and 37 min (36 k-points) on 16 vCPUs (Intel Xeon).", "r²SCAN single point, 6 runs (26 atoms): from 37 s (45 k-points) to 82 s (42 k-points) on 4 vCPUs (Intel Xeon), summing to 5.9 min.", "r²SCAN single point, 22 runs: from 47 s (78 atoms, 12 k-points, cell with vacuum) to 40 min (156 atoms, 24 k-points, cell with vacuum) on 16 vCPUs, summing to 3.4 h.", "r²SCAN single point with band energies, 2 runs (26 atoms, bands at 1 k-point): 22 s (16 k-points) and 36 s (36 k-points) on 4 vCPUs (Intel Xeon).", "HSE06 single point with band energies (26 atoms, 36 k-points, bands at 4 k-points): 89 s on 16 vCPUs (Intel Xeon).", "Together these used 76 vCPU-hours.", "These runs were for 9 cuts of its faces together."]}}